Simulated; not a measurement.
{"formula": "Rb2SrCr2O8", "space_group": "R-3m", "property": "orbital make-up of the electronic states", "method": {"name": "r²SCAN, with Löwdin's projections of the states", "program": "our DFT code", "known_error": "In our tests on 61 crystals, our DFT code and VASP agreed within 0.05 eV on a centre and 1 point on a share nine times in ten, but another choice of orbitals often changes a share by 10 to 60% of itself, and typically moves a centre by 0.1 eV, or by 0.3 for an early metal's d and 0.7 for a metal's p."}, "notes": ["Our DFT code projects the states on free atoms' orbitals, made orthogonal by Löwdin's method, and our own script averages over energy, so counts and shares are approximate.", "A shell's centre is the mean energy of the middle 80% of its filled states, over all its element's atoms, and its marks are the means around their 10% and 90% points. Its count includes its share of the bonds, so a formally empty shell has one too.", "What a shell has below the lowest energy that is counted, as in the 2s bands of N, O and F, is left out, so its count can be short.", "Energies are from the valence-band top, and states are counted down to −12 eV, or −17 for Rb 4p. A shell may have gaps between its marks, so its centre is a mean and needn't be a level. Weight in a distant band can pull a mark far out, and the centre too.", "The shares of the highest filled and the lowest empty state are means over any states that are degenerate with them. Those within 0.3 eV can differ, since a flatter band nearby can outweigh that state.", "The rest of the states lies in shells that aren't named, such as most elements' outer s, or in no orbital, as between the atoms. Most metals' empty p shells aren't projected on, so their neighbours' counts and shares take in part of that weight.", "The empty d shell of Sr is projected on for the shares, and not for the counts.", "The d shell of Sr is wide enough to take in part of the neighbours' states, so its weight in the filled states can be too high.", "These states are calculated without spin–orbit coupling, which would split Rb 4p.", "The remaining notes are on the crystal's structure and ground state.", "In a chromate or an alkali metal's vanadate, the gap in r²SCAN can be too wide, as four were by 15 to 23% in our tests."], "values": {"filled_shells": {"Rb 4p": {"electrons_per_atom": 6.0, "centre_eV": -8.15, "lower_mark_eV": -8.5, "upper_mark_eV": -7.7}, "Cr 3d": {"electrons_per_atom": 3.9, "centre_eV": -3.34, "lower_mark_eV": -3.7, "upper_mark_eV": -3.1}, "O 2p": {"electrons_per_atom": 4.8, "centre_eV": -1.75, "lower_mark_eV": -3.5, "upper_mark_eV": -0.3}}, "shares_within_0.3_eV_of_the_valence_band_top_percent": {"O 2p": 98, "the rest": 1}, "shares_within_0.3_eV_of_the_conduction_band_bottom_percent": {"Cr 3d": 54, "O 2p": 38, "Sr 4d": 1, "the rest": 7}, "shares_of_the_highest_filled_state_percent": {"O 2p": 99, "the rest": 1}, "shares_of_the_lowest_empty_state_percent": {"Cr 3d": 54, "O 2p": 32, "Sr 4d": 1, "the rest": 12}}, "structure": {"cell": {"a": 5.718, "c": 21.949}, "sites": [["Rb", "6c", 0, 0, 0.1984], ["Sr", "3a", 0, 0, 0], ["Cr", "6c", 0, 0, 0.3974], ["O", "6c", 0, 0, 0.3235], ["O", "18h", 0.1572, 0.8428, 0.5782]], "relaxed_in": "r²SCAN", "starting_structure": "a calculated one from the Materials Cloud three-dimensional crystals database, as copied in the data set Massive Atomic Diversity"}, "ground_state": {"method": "r²SCAN", "program": "our DFT code", "energy_above_hull_meV_per_atom": 0, "magnetic_order": "none"}, "notes_on_the_results": {"notes": ["The highest energy at which Rb 4p holds most of the states is −7.77 eV, and the next band begins 3.75 eV above that."]}, "run_times": {"this_property": ["Our DFT code, r²SCAN single point with density of states, 2 runs (13 atoms, 5×5×5 k-mesh, 12×12×12 k-mesh for the density of states): 18 to 20 s each on 16 vCPUs (AMD EPYC).", "Of these, the runs added for the analysis of the shells (methods run: r²SCAN) used 5.3 vCPU-minutes.", "Of these, the runs added for the analysis of the band edges (methods run: r²SCAN) used 4.8 vCPU-minutes.", "A calculation may also rest on runs that weren't added for it."]}}